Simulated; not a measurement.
{"formula": "C11H11Br2N2Sb", "space_group": "P2_1/m", "property": "relaxed structure and formation energy", "method": {"name": "r²SCAN+rVV10", "program": "dft", "known_error": "On molecular and organic crystals with hydrogen in our tests, none with a Hubbard U, it put 14 formation energies 0.1 eV per atom below their measured enthalpies, and made volumes 5% too small, on average. Its competing phases and elements may have used any of our builds. Put on one zero, their energies agreed within 0.13 meV per atom in nine of ten, but about one magnetic run in fifty ended in another state."}, "notes": ["The values with spin–orbit coupling rest on a further run, with no atom moved. All the others leave it out.", "The hull is built from a list of measured and predicted phases of these elements, in the same method. Most of those were relaxed by a learned potential and then loosely by DFT, which in a few left the potential's cell as it was.", "The formation energy leaves out zero-point energy, which matters with so much hydrogen.", "The cohesive energy is relative to free atoms, and not to free molecules.", "An organic compound can lie far above the hull and still keep, since its bonds change only over high barriers.", "The groups are judged by their atoms' distances, and leave out bonds to metals.", "A label such as H1 counts that element's sites, in the structure's order.", "Our list of phases has no other structure of this formula, so none was compared.", "In a crystal of molecules, the gap in r²SCAN+rVV10 was typically 35 to 45% narrower than by G₀W₀ in our tests."], "structure": {"cell": {"a": 5.639, "b": 16.418, "c": 6.989, "beta": 97.15}, "sites": [["N", "4f", 0.1374, 0.1683, 0.1591], ["H", "2e", 0.1397, 0.25, 0.628], ["H", "4f", 0.0169, 0.5274, 0.2425], ["H", "4f", 0.0384, 0.6955, 0.2208], ["H", "4f", 0.291, 0.0611, 0.0814], ["H", "4f", 0.2969, 0.5391, 0.5856], ["H", "4f", 0.3138, 0.6885, 0.5717], ["C", "2e", 0.0682, 0.25, 0.7652], ["C", "4f", 0.0001, 0.5382, 0.7518], ["C", "4f", 0.0266, 0.7052, 0.7461], ["C", "4f", 0.1533, 0.0869, 0.1586], ["C", "4f", 0.1729, 0.5753, 0.6564], ["C", "4f", 0.1845, 0.6595, 0.6514], ["Sb", "2e", 0.3733, 0.25, 0.9793], ["Br", "4f", 0.4895, 0.6125, 0.2244]], "relaxed_in": "r²SCAN+rVV10", "before_relaxation": {"source": "a measured one from the Crystallography Open Database", "space_group": "P2_1/m", "cell": {"a": 5.702, "b": 16.459, "c": 7.083, "beta": 95.64}, "sites": [["N", "4f", 0.1342, 0.1684, 0.1558], ["H", "2e", 0.148, 0.25, 0.647], ["H", "4f", 0.0091, 0.5187, 0.243], ["H", "4f", 0.015, 0.7014, 0.22], ["H", "4f", 0.269, 0.0619, 0.0921], ["H", "4f", 0.2831, 0.5432, 0.595], ["H", "4f", 0.3015, 0.6852, 0.5844], ["C", "2e", 0.0816, 0.25, 0.7689], ["C", "4f", 0.0036, 0.5388, 0.7532], ["C", "4f", 0.0313, 0.7053, 0.7475], ["C", "4f", 0.1495, 0.0871, 0.1561], ["C", "4f", 0.1752, 0.5752, 0.6569], ["C", "4f", 0.1872, 0.6592, 0.6524], ["Sb", "2e", 0.3737, 0.25, 0.978], ["Br", "4f", 0.4802, 0.6141, 0.2175]]}}, "values": {"formation_energy_eV_per_atom": -0.091, "energy_above_hull_meV_per_atom": 211, "cohesive_energy_eV_per_atom": 4.75, "band_gap_eV": 2.12, "gap_is_direct": false, "least_direct_gap_eV": 2.17, "density_g_per_cm3": 2.34, "volume_Å3_per_atom": 11.89, "magnetic_order": "none", "formation_energy_with_spin_orbit_eV_per_atom": -0.09, "band_gap_with_spin_orbit_eV": 2.1, "least_direct_gap_with_spin_orbit_eV": 2.15, "covalent_groups_of_non_metals_per_formula_unit": {"C10H8N2": 1, "CH3": 1}, "dimensions_of_bonding": 0, "is_polar": false, "nearest_neighbours_Å": {"H–C": 1.08, "N–C": 1.34, "C–Sb": 2.14, "H–Br": 2.73}, "neighbours": {"N": "2 C at 1.34 and 1.35 Å (120° apart) and 1 Sb at 2.36 Å", "H1, H2, H3, H4, H5 and H6": "1 C at 1.08 to 1.09 Å", "C1": "3 H at 1.09 Å and 1 Sb at 2.14 Å", "C2, C5 and C6": "1 H at 1.08 Å and 2 C at 1.38 to 1.39 Å (C–C–C 119°)", "C3": "1 N at 1.35 Å and 2 C at 1.39 and 1.47 Å", "C4": "1 H at 1.09 Å, 1 N at 1.34 Å and 1 C at 1.38 Å (N–C–C 122°)", "Sb": "1 C at 2.14 Å, 2 N at 2.36 Å and 2 Br at 2.83 Å", "Br": "1 H at 2.73 Å (bonded to another atom) and 1 Sb at 2.83 Å"}, "lowest_mixture_of_other_formulas": [{"formula": "NH4Br", "space_group": "P-43m", "share_of_atoms": 0.444, "formation_energy_eV_per_atom": -0.6, "structure_is_from": "the Materials Project"}, {"formula": "C", "share_of_atoms": 0.38}, {"formula": "CH4", "space_group": "I-43m", "share_of_atoms": 0.139, "formation_energy_eV_per_atom": -0.258, "structure_is_from": "the Materials Project"}, {"formula": "Sb", "share_of_atoms": 0.037}], "energy_above_that_mixture_meV_per_atom": 211}, "measured": ["Measured at 120 K: a = 5.702 Å, b = 16.459 Å, c = 7.083 Å and β = 95.64° (Benjamin et al., Organometallics, 2012; COD 4068114). The relaxed volume is 3.0% smaller. In the measured cell, the relaxed fractional coordinates put every atom but H within 0.08 Å of its measured place, and every H within 0.17 Å. A measured place of H is often rough, above all where it was found with X-rays, which hardly see H and put it too near the atom that it is bonded to."], "notes_on_the_results": {"notes": ["DFT reaches this structure both by itself and after a learned potential has taken the relaxation's first steps. No distortion of lower symmetry was looked for, except any that an order of spins or orbitals brings, so the crystal may be unstable against one.", "The strongest bonds, judged by their lengths, form separate C₁₁SbN₂H₁₁Br₂ groups, and the shortest contact between those is H–H at 2.71 Å. Between atoms other than H it is C–C at 3.42 Å.", "The formation energy is relative to N₂ molecules, H₂ molecules, graphite, rhombohedral Sb and solid Br₂.", "No moments survive from a start with parallel spins.", "The band gap is indirect, from the zone-boundary point k = (0, 0, 0.5) to the zone-boundary point k = (0.5, 0, −0.5). The least direct gap lies at the zone-boundary point k = (0, 0, 0.5). Here k is in the reciprocal axes of the conventional cell."]}, "run_times": {"relaxation_and_ground_state": ["The learned potential PET-MAD, first guess at the structure, which DFT may not use (54 atoms): 22 s on 4 vCPUs (AMD EPYC).", "r²SCAN+rVV10 single point, 3 runs (54 atoms): from 6 s (12 k-points) to 22 s (16 k-points, spin-polarised) on 16 vCPUs (AMD EPYC), summing to 43 s.", "r²SCAN+rVV10 relaxation, 5 runs (54 atoms): from 14 s (16 k-points, 2 steps) to 48 s (16 k-points, 17 steps) on 16 vCPUs (AMD EPYC), summing to 2.0 min.", "r²SCAN+rVV10 single point with band energies, 3 runs (54 atoms, 16 k-points): from 15 s (bands at 40 k-points) to 18 s (bands at 56 k-points) on 16 vCPUs (AMD EPYC), summing to 50 s.", "r²SCAN+rVV10+SOC single point with band energies (54 atoms, 12 k-points, bands at 13 k-points): 22 s on 16 vCPUs (AMD EPYC).", "Together these used 64 vCPU-minutes."]}}